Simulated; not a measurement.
{"formula": "BaV2O6·H2O", "space_group": "P2_12_12_1", "property": "the elastic constants, and the bulk, shear and Young's moduli", "method": {"name": "small strains, starting from the crystal as relaxed in BEEF-vdW", "program": "VASP 6.6.1", "run_in": "BEEF-vdW", "as_run": ["VASP strained the relaxed crystal, in BEEF-vdW."], "by_quantity": ["bulk modulus: BEEF-vdW, Hill's mean"], "in_general": "The cell is strained slightly along each independent direction, its atoms are relaxed, and the elastic constants are read from the stresses, in the ground state's own method and magnetic order. The moduli are Hill's means for a dense polycrystal at 0 K. They say how a perfect crystal gives at first, and nothing of when it yields or breaks. Our DFT code, VASP or ABINIT gives the forces and stresses, and our own scripts fit the constants to them. Outside our DFT code they also relax the atoms, and they correct VASP's stress for its cutoff."}, "notes": ["VASP strained the relaxed crystal, in BEEF-vdW."], "structure": {"cell": {"a": 7.5, "b": 9.136, "c": 10.323}, "sites": [["Ba", "4a", 0.226, 0.1143, 0.4721], ["V", "4a", 0.0266, 0.7768, 0.6758], ["V", "4a", 0.2096, 0.5048, 0.4867], ["O", "4a", -0.0005, 0.2404, 0.6677], ["O", "4a", 0.0575, 0.6054, 0.5897], ["O", "4a", 0.0814, 0.3905, 0.4006], ["O", "4a", 0.0928, 0.8683, 0.3415], ["O", "4a", 0.1517, 0.5998, 0.0696], ["O", "4a", 0.1721, 0.3702, 0.8829], ["O", "4a", 0.2018, 0.8849, 0.6624], ["H", "4a", 0.0199, 0.8799, 0.2641], ["H", "4a", 0.1489, 0.7732, 0.3344]], "relaxed_in": "BEEF-vdW", "starting_structure": "one from the Crystallography Open Database (Avtamonova et al., Izvestiya Akademii Nauk SSSR, Neorganicheskie Materialy, 1988), to which we added H by geometry"}, "values": {"bulk_modulus_in_GPa": 26, "shear_modulus_in_GPa": 15, "Young's_modulus_in_GPa": 37}, "notes_on_the_results": {"notes": ["Elastic constants in GPa (atoms relaxed under strains of about 1%, x along a and y in the plane of a and b): C₁₁ = 51.3, C₁₂ = 21.5, C₁₃ = 16.7, C₂₂ = 60.8, C₂₃ = 15.4, C₃₃ = 27.8, C₄₄ = 11.3, C₅₅ = 15.6, C₆₆ = 23.3.", "A polycrystal, by Hill's mean: bulk modulus 25.6 GPa, shear modulus 14.9 GPa, Young's modulus 37.5 GPa, Poisson's ratio 0.26."]}, "run_times": {"this_calculation": ["The learned potential PET-OMat, finite-difference Hessian to precondition DFT's relaxation, 7 runs (48 atoms): 18 to 43 s each on 4 vCPUs (AMD EPYC), summing to 4.5 min.", "VASP, BEEF-vdW relaxation in a fixed cell for the elastic constants, 7 runs (48 atoms, 36 k-points): from 34 min (7 steps) to 4.0 h (16 steps) on 32 vCPUs, summing to 13 h.", "Together these used 427 vCPU-hours."]}}